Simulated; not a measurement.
{"formula": "Cu14GeSi", "space_group": "Amm2", "property": "electric field gradients and quadrupole couplings", "method": {"name": "r²SCAN", "program": "dft", "known_error": "In our tests on 74 crystals, 83 quadrupole couplings of various elements lay typically 10% from the measured ones, and within 25% four times in five, though small ones can be far off."}, "notes": ["The gradients are for atoms at rest. Vzz is the tensor's principal value of largest size. A coupling is the size of eQVzz/h, for the isotope's tabulated quadrupole moment Q (Stone, IAEA, INDC(NDS)-0833, 2021). A site's number counts its element's sites in the structure's order."], "caution": "Some of these results are doubtful; see the notes after them.", "structure": {"cell": {"a": 8.237, "b": 5.201, "c": 8.787}, "sites": [["Cu", "2a", 0, 0, -0.0001], ["Cu", "2a", 0, 0, 0.5], ["Cu", "4c", 0.2451, 0, 0.1697], ["Cu", "4c", 0.2501, 0, 0.6709], ["Cu", "4d", 0, 0.2486, 0.75], ["Cu", "4e", 0.5, 0.2492, 0.0864], ["Cu", "8f", 0.249, 0.2471, 0.9203], ["Ge", "2b", 0.5, 0, 0.3359], ["Si", "2b", 0.5, 0, 0.8363]], "relaxed_in": "r²SCAN", "starting_structure": "a calculated one from the Alexandria database"}, "values": {"sites": {"Cu1": {"Vzz_1e21_V_per_m2": -0.71, "asymmetry": 0.28, "Vzz_axis": "along a", "isotope": "63Cu", "quadrupole_coupling_size_MHz": 3.78, "highest_NQR_line_MHz": 1.92}, "Cu2": {"Vzz_1e21_V_per_m2": -0.55, "asymmetry": 0.2, "Vzz_axis": "along a", "isotope": "63Cu", "quadrupole_coupling_size_MHz": 2.95, "highest_NQR_line_MHz": 1.48}, "Cu3": {"Vzz_1e21_V_per_m2": 1.2, "asymmetry": 0.22, "Vzz_axis": "along its bonds to Cu and Ge", "isotope": "63Cu", "quadrupole_coupling_size_MHz": 6.36, "highest_NQR_line_MHz": 3.21}, "Cu4": {"Vzz_1e21_V_per_m2": 1.02, "asymmetry": 0.2, "Vzz_axis": "along its bonds to Cu and Si", "isotope": "63Cu", "quadrupole_coupling_size_MHz": 5.45, "highest_NQR_line_MHz": 2.74}, "Cu5": {"Vzz_1e21_V_per_m2": -0.53, "asymmetry": 0.91, "Vzz_axis": "along a", "isotope": "63Cu", "quadrupole_coupling_size_MHz": 2.84, "highest_NQR_line_MHz": 1.61}, "Cu6": {"Vzz_1e21_V_per_m2": -2.9, "asymmetry": 0.87, "Vzz_axis": "along a", "isotope": "63Cu", "quadrupole_coupling_size_MHz": 15.4, "highest_NQR_line_MHz": 8.63}, "Cu7": {"Vzz_1e21_V_per_m2": -1.63, "asymmetry": 0.86, "Vzz_axis": "at 88° to its shortest bond (to Cu)", "isotope": "63Cu", "quadrupole_coupling_size_MHz": 8.64, "highest_NQR_line_MHz": 4.82}, "Ge": {"Vzz_1e21_V_per_m2": 3.5, "asymmetry": 0.39, "isotope": "73Ge", "quadrupole_coupling_size_MHz": 16.6, "highest_NQR_line_MHz": 2.73}, "Si": {"Vzz_1e21_V_per_m2": 1.98, "asymmetry": 0.36}}}, "ground_state": {"method": "r²SCAN", "program": "dft", "energy_above_hull_meV_per_atom": 52, "magnetic_order": "none"}, "notes_on_the_results": {"notes": ["At Cu1, a coarser mesh of k-points changes the gradient by 18%.", "At Cu2, a coarser mesh of k-points changes the gradient by 20%.", "At Cu3, a coarser mesh of k-points changes the gradient by 6%.", "At Cu4, a coarser mesh of k-points changes the gradient by 7%.", "At Cu5, a coarser mesh of k-points changes the gradient by 25%.", "By Löwdin's projections, Cu3's d orbitals hold 9.79 electrons, and dxy + dx²−y² − (dxz + dyz)/2 − dz² is +0.02, with z along the axis of Vzz; Cu6's d orbitals hold 9.75 electrons, and dxy + dx²−y² − (dxz + dyz)/2 − dz² is −0.05, with z along the axis of Vzz; Cu7's d orbitals hold 9.77 electrons, and dxy + dx²−y² − (dxz + dyz)/2 − dz² is −0.03, with z along the axis of Vzz. These counts move charge from anions to cations, so they compare only between sites with like neighbours, and to about 0.03 electron. A positive imbalance makes Vzz more positive, but uneven p orbitals, which aren't counted, often outweigh it.", "At Ge and Si, a coarser mesh of k-points may change the gradient by up to a quarter, or by 0.04 × 10²¹ V/m² where it is small.", "Where the asymmetry is near 1, Vzz's sign and axis say little."]}, "run_times": {"this_property": ["r²SCAN single point with electric field gradients, 2 runs (16 atoms): 47 s (500 k-points) and 83 s (960 k-points) on 16 vCPUs (Intel Xeon).", "r²SCAN single point (16 atoms, 1,200 k-points): 2.5 min on 16 vCPUs (Intel Xeon).", "Together these used 74 vCPU-minutes."]}}